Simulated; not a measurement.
{"formula": "KAu(SO4)2", "space_group": "C2/c", "property": "surface energy and band edges", "of": {"face": "(1 1 0)", "termination": "K, with 2 O at 0.73 Å beneath it as cut"}, "method": {"name": "r²SCAN on a slab, with HSE06 for the band edges that are marked so", "program": "dft", "known_error": "In our tests on ten faces, ionisation energies were on average 0.4 eV off in HSE06 and 0.8 in r²SCAN, and up to 1.1 and 1.7 too low (MgO), and seven faces' affinities 0.3 and 0.4 eV off on average, and up to 0.9 and 1.2; the surface energy is untested."}, "notes": ["The cut breaks 17.3 K–O (2.76 to 3.29 Å) bonds per nm², for the two new faces together.", "The slab is bare and stoichiometric. A learned potential (PET-OMat) chose its cut and starting positions, from which r²SCAN relaxed it, with its middle held. A reconstruction may have been missed.", "The values leave out spin–orbit coupling.", "The remaining notes are on the crystal's structure and ground state.", "In our tests on compounds of Rh, Ir, Pd, Pt or Au with oxygen or a halogen, the gap in r²SCAN was typically 30 to 50% narrower than HSE06's, which may itself be too wide."], "structure": {"cell": {"a": 11.157, "b": 7.267, "c": 9.462, "beta": 118.41}, "sites": [["K", "4e", 0, 0.4759, 0.25], ["Au", "4a", 0, 0, 0], ["S", "8f", 0.199, 0.0174, 0.861], ["O", "8f", 0.1142, 0.112, 0.2171], ["O", "8f", 0.1479, 0.2017, 0.8207], ["O", "8f", 0.1581, 0.4881, 0.5844], ["O", "8f", 0.1731, 0.064, 0.495]], "relaxed_in": "r²SCAN", "starting_structure": "a measured one from the Crystallography Open Database", "slab": {"atoms": 72, "thickness_A": 17.5, "surface_cell": {"a": 6.66, "b": 9.14, "gamma": 71.6}}}, "values": {"surface_energy_J_per_m2": 0.24, "ionisation_energy_eV": 6.89, "electron_affinity_eV": 4.97, "ionisation_energy_hse06_eV": 7.87, "electron_affinity_hse06_eV": 4.72, "gap_at_face_eV": 1.92, "tensile_surface_stress_averaged_over_directions_N_per_m": 0.2, "outer_atoms_move_out_from_slab_middle_A": {"K": -0.38}}, "ground_state": {"method": "r²SCAN", "program": "dft", "energy_above_hull_meV_per_atom": 0, "magnetic_order": "none"}, "notes_on_the_results": {"notes": ["Another cut of this face gives 0.19 J/m²."]}, "run_times": {"this_property": ["The learned potential PET-OMat, first guess at the structure, which DFT may not use (24 atoms): 13 s on 4 vCPUs (Intel Xeon).", "The learned potential PET-OMat, screening and relaxations of candidate slabs, 3 runs (at most 128 atoms): from 1.9 min (1 face) to 13 min (15 faces) on 16 vCPUs (AMD EPYC), summing to 19 min.", "r²SCAN relaxation in a fixed cell, 8 runs (cell with vacuum): from 31 s (72 atoms, 6 k-points, 7 steps) to 1.9 min (120 atoms, 6 k-points, 5 steps) on 16 vCPUs, summing to 8.8 min.", "r²SCAN single point, 12 runs (cell with vacuum): from 14 s (48 atoms, 4 k-points) to 86 s (120 atoms, 9 k-points) on 16 vCPUs, summing to 7.5 min.", "r²SCAN single point, 3 runs (24 atoms): from 27 s (42 k-points) to 34 s (60 k-points) on 4 vCPUs (Intel Xeon), summing to 88 s.", "r²SCAN single point with band energies, 4 runs (cell with vacuum): from 83 s (72 atoms, 12 k-points, bands at 17 k-points) to 3.5 min (120 atoms, 9 k-points, bands at 14 k-points) on 16 vCPUs (Intel Xeon), summing to 8.3 min.", "r²SCAN single point with band energies, 2 runs (24 atoms, bands at 1 k-point): 17 s (36 k-points) and 29 s (30 k-points) on 4 vCPUs (Intel Xeon).", "HSE06 single point with band energies (24 atoms, 36 k-points, bands at 3 k-points): 39 s on 16 vCPUs (Intel Xeon).", "HSE06 single point, 4 runs (4 k-points, cell with vacuum): from 1.7 min (48 atoms) to 3.1 min (72 atoms) on 16 vCPUs (Intel Xeon), summing to 8.9 min.", "Together these used 14 vCPU-hours.", "These runs were for 4 cuts of its faces together."]}}